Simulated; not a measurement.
{"film": "amorphous In–Zn oxide (In:Zn = 1:1)", "defect": "one added H", "method": "Plane-wave PAW DFT in VASP 6.6.1, with the potentials In_d, Ga_d_GW, Zn, O and H, at 450 eV, in a periodic amorphous cell of about 72 metal atoms, made self-consistent at the one k-point (¼, ¼, ¼). Each run begins with a rough one in PBEsol, which in a charged cell gives a BRMIX warning, as it starts from neutral atoms. Every run is a single point at a structure that r²SCAN relaxed in our DFT code, in a cell that a learned potential had quenched. A defect's structure is a minimum from a search about one site. It needn't be the lowest there, nor its charge the stable one. The cell has one defect for about 100 O, and a uniform background cancels any charge. Its O are matched to the perfect film's by the least movement, which also names any vacant site, and a distance from the defect is from the nearest of that site and its H. r²SCAN and LAK are meta-GGAs, and HSE06 is a screened hybrid. A quadrupole coupling, as NMR sees it, is C_Q = eQV_zz/h, where V_zz is the largest principal value in size of the electric field gradient at the nucleus, with the atoms at rest and no spin. η is that tensor's asymmetry, from 0 to 1, and near 1 the sign of C_Q means little. Q is 2.85783 for ²H, −25.58 for ¹⁷O, 772 for ¹¹⁵In, 107 for ⁷¹Ga and 122 for ⁶⁷Zn, in mb (Pyykkö, Mol. Phys. 116, 1328, 2018), the last good to 8%. The cores are frozen, so their polarisation is left out. The atoms described are any H, any hydroxyl's O, the nearest metal to any H on metal and, where electrons are trapped, the nearby metal or pair of metals whose spheres gain most s electrons in r²SCAN. Beside an H, those must also match the metals that hold the electrons in our DFT code. If that leaves no O or no metal, the most changed one is added, which is that within 4 Å whose 1s level the defect moves most, up or down. In, Ga and Zn count as bonded to O within 2.65, 2.35 and 2.5 Å, and to H within 2.45, 2.2 and 2.25, and H to O within 1.3.", "film's_making": "The film is modelled by 7 cubic, periodic and stoichiometric cells of 162 atoms, with no surface and no hydrogen of their own. A learned potential cooled each from a melt, at 10 K/ps from 1,900 to 700 K, at no pressure. 5 more of this film's cells were dropped for beginning to crystallise. r²SCAN relaxed the cells to zero pressure, though a cube keeps a shear stress of about 1 GPa, and aged them: it put a vacancy (neutral, and +2) or a proton at each O, or a hydride beside each metal atom, relaxed, undid that and relaxed again, and kept any form that was over 0.04 eV lower with no O–O or metal–metal bond. A wider search can still find lower ones. A sputtered or ALD film isn't made so, and its structure may differ.", "known_errors": "Against PySCF's r²SCAN with all electrons in 11 small molecules, the gradients at In, Ga and Zn were on average 10 to 12% too small with the usual potentials, and 2 to 4% with semicore ones, which free the next s and p shells. With either they were about 4% too small at O, and 3% too large at H. In four cells of amorphous InGaZnO₄, semicore potentials raised In's by 10%, Ga's by 9% and Zn's by 4%. No value here is corrected for that. In five defects' cells with the usual potentials, a cutoff of 600 eV or four k-points moved an element's in r²SCAN by under 1% on average. No larger cell was tried, and no second code has repeated a film.", "lab_check": "Against seven measured couplings of Zn, Ga and O in crystalline oxides and hydroxides, r²SCAN's median miss was 20%, which misses our bar of 15%, LAK's 20% and HSE06's 18%. r²SCAN's were 20 to 26% too small at three Ga, 43% at the one Zn, and up to 17% too large at three O. With semicore potentials, which we tried afterwards, its median miss was 18%. We found none at In or H, or in a film.", "series": "Quadrupole couplings: added H atoms in amorphous In–Zn oxide (In:Zn = 1:1)", "cell": {"name": "cell 4, site 139", "atoms_with_no_defect": "In36 Zn36 O90", "side_Å": 12.76, "film's_density_g/cm³": 6.32}, "charge": "+1", "hydrogen_is": "a hydroxyl", "atoms_within_4_Å_of_the_defect_or_described_below,_by_their_numbers_in_this_cell,_xyz_in_Å": "H 162: 0.00 0.00 0.00; O 85: 0.40 0.93 0.05; O 108: -0.51 -1.48 -0.11; Zn 55: 0.14 -1.69 1.66; Zn 70: 0.85 1.38 -1.98; In 4: -1.39 2.20 0.00; O 92: -2.29 0.72 -1.17; In 25: 2.48 1.10 0.74; In 17: 0.20 -1.90 -2.29; In 8: -2.71 -1.23 -0.73; O 113: -0.06 0.06 -3.08; O 116: -1.49 2.06 2.18; O 121: -0.53 -0.89 3.24; O 155: 2.60 1.73 -1.39; O 139: 2.27 0.05 2.57; O 146: -0.61 2.65 -2.17; O 77: -3.30 -0.49 1.21; O 141: 1.82 -2.74 1.67; O 90: 2.41 -1.82 -2.13; In 15: 2.73 -2.56 -0.19; O 79: 3.75 -0.63 -0.01; O 126: -1.72 -2.73 -2.08; O 93: 0.80 -3.69 -0.91; In 6: -2.43 0.19 3.05; In 18: -1.17 -3.74 -0.18; In 14: -2.02 1.38 -3.07; O 97: 1.83 3.11 1.64; Zn 39: 0.26 2.69 2.90", "nuclei": [{"nucleus": "²H of atom 162", "is": "a hydroxyl's H", "neighbours_(and_how_many_O_each_metal_has)": "nearest O at 1.010 and 1.57 Å; its O has Zn at 2.13 Å (4 O), In at 2.19 Å (6 O), In at 2.20 Å (6 O)", "C_Q_MHz": {"r²SCAN": 0.17, "LAK": 0.166, "HSE06": 0.17}, "η": {"r²SCAN": 0.06, "LAK": 0.06, "HSE06": 0.06}}, {"nucleus": "¹⁷O of atom 85", "is": "a hydroxyl's O", "neighbours_(and_how_many_O_each_metal_has)": "Zn at 2.13 Å (4 O), In at 2.19 Å (6 O), In at 2.20 Å (6 O); H at 1.010 Å", "from_the_defect_Å": 1.01, "in_the_perfect_film": "Zn at 2.07 Å (5 O), Zn at 2.09 Å (4 O), In at 2.12 Å (6 O), In at 2.18 Å (6 O)", "moved_from_there_Å": 0.22, "in_the_perfect_film_in_r²SCAN": {"C_Q_MHz": -3.44, "η": 0.86}, "C_Q_MHz": {"r²SCAN": 3.97, "LAK": 3.99, "HSE06": 4.11}, "η": {"r²SCAN": 0.82, "LAK": 0.96, "HSE06": 0.76}}, {"nucleus": "⁶⁷Zn of atom 55", "is": "the most changed metal within 4 Å", "neighbours": "O at 1.89, 1.90, 1.98 and 2.37 Å; nearest metal Zn at 2.81 Å", "from_the_defect_Å": 2.37, "in_the_perfect_film": "O at 1.91, 1.95, 2.07, 2.25 and 2.50 Å; nearest metal In at 3.09 Å", "moved_from_there_Å": 0.89, "in_the_perfect_film_in_r²SCAN": {"C_Q_MHz": -24.5, "η": 0.86}, "C_Q_MHz": {"r²SCAN": 39.1, "LAK": 40.0, "HSE06": 39.7}, "η": {"r²SCAN": 0.43, "LAK": 0.42, "HSE06": 0.45}}], "other_atoms_within_4_Å": {"columns": "the atom (and its neighbours), its distance from the defect in Å, C_Q in MHz in the perfect film in r²SCAN, the same here in r²SCAN, LAK and HSE06, and η here in r²SCAN", "rows": ["O 108 (In3Zn) 1.57 2.06 2.49 2.42 2.53 0.86", "Zn 70 (4 O) 2.56 -24.1 -28.9 -29.2 -30.4 0.90", "In 4 (6 O) 2.60 -112 -139 -139 -146 0.51", "O 92 (In3) 2.67 5.04 5.17 4.82 5.41 0.17", "In 25 (6 O) 2.81 171 -150 -150 -161 0.49", "In 17 (6 O) 2.98 -127 -128 -127 -134 0.65", "In 8 (6 O) 3.07 -193 -221 -222 -230 0.66", "O 113 (In2Zn2) 3.08 -1.64 -2.07 -1.93 -2.24 0.78", "O 116 (In3Zn) 3.35 -1.23 -1.27 -1.17 -1.35 0.80", "O 121 (In2Zn2) 3.40 -1.51 2.51 2.38 2.61 0.51", "O 155 (In3Zn) 3.42 -2.69 2.21 2.14 -2.28 0.98", "O 139 (In2Zn2, was In2Zn3) 3.43 3.04 -3.40 -3.20 -3.65 0.71", "O 146 (In3Zn) 3.48 2.81 2.38 2.21 2.49 0.78", "O 77 (In3Zn) 3.54 -1.72 -1.74 -1.59 -1.89 0.70", "O 141 (InZn3) 3.69 -2.03 -1.73 -1.61 -1.87 0.75", "O 90 (In4) 3.70 1.95 1.97 1.94 2.03 0.86", "In 15 (5 O) 3.75 274 276 272 289 0.35", "O 79 (In3Zn) 3.80 -1.37 -1.50 -1.40 -1.59 0.59", "O 126 (In4) 3.83 -2.26 -1.88 1.70 -2.03 0.94", "O 93 (In4) 3.89 2.97 3.22 3.01 3.43 0.14", "In 6 (6 O) 3.90 104 118 116 125 0.11", "In 18 (6 O) 3.93 -239 -245 -242 -258 0.73", "In 14 (5 O) 3.93 -411 -416 -412 -440 0.64", "O 97 (In3Zn) 3.96 2.47 2.34 2.15 2.51 0.65", "Zn 39 (4 O) 3.97 16.6 16.7 17.1 16.9 0.75"]}, "run_times": ["r²SCAN ground state, with core levels and field gradients, in VASP, 2 runs (162 to 163 atoms): 439 to 1,106 s each on 16 vCPUs (Intel Xeon).", "LAK ground state, with core levels and field gradients, in VASP (163 atoms): 796 s on 16 vCPUs (Intel Xeon).", "HSE06 ground state, with core levels and field gradients, in VASP (163 atoms): 3,025 s on 16 vCPUs (Intel Xeon)."]}